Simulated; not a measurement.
{"formula": "SrAgIn", "space_group": "Imm2", "property": "relaxed structure and formation energy", "method": {"name": "r²SCAN", "program": "dft", "known_error": "On alloys and other crystals with few anions or none in our tests, it missed measured formation enthalpies by 0.05 eV per atom and volumes by 1.5% on average. Its competing phases and elements may have used any of our builds. Put on one zero, their energies agreed within 0.13 meV per atom in nine of ten, but about one magnetic run in fifty ended in another state."}, "notes": ["A learned potential took the relaxation's first steps, and DFT finished it. No distortion of lower symmetry was looked for, except any that an order of spins or orbitals brings, so the crystal may be unstable against one.", "The hull is built from a list of measured and predicted phases of these elements, in the same method. Most of those were relaxed by a learned potential and then loosely by DFT, which in a few left the potential's cell as it was.", "In our tests the cohesive energies of 22 transition metals missed by 0.4 eV per atom on average, and a compound carries its elements' errors in proportion.", "The states at the Fermi level are averaged over about 0.1 eV.", "A label such as Sr1 counts that element's sites, in the structure's order.", "The formation energy is relative to fcc Sr (ferromagnetic in r²SCAN, unlike the real metal; the moments lower that metal by about 8 meV per Sr atom), fcc Ag and tetragonal In."], "caution": "Some of these results are doubtful; see the notes after them.", "values": {"formation_energy_eV_per_atom": -0.459, "energy_above_hull_meV_per_atom": 0, "cohesive_energy_eV_per_atom": 2.81, "band_gap_eV": 0.0, "states_at_fermi_level_per_eV_per_atom": 0.5, "unenhanced_sommerfeld_coefficient_mJ_per_K2_per_mol_of_atoms": 1.18, "density_g_per_cm3": 6.23, "volume_Å3_per_atom": 27.56, "magnetic_order": "none", "dimensions_of_bonding": 3, "is_polar": true, "nearest_neighbours_Å": {"Ag–In": 2.87, "Sr–Ag": 3.38, "Sr–In": 3.41}, "neighbours": {"Sr1": "6 In (4 at 3.41 and 2 at 3.44 Å), 6 Ag (2 at 3.58 and 4 at 3.60 Å) and 4 Sr (2 at 4.09 and 2 at 4.14 Å)", "Sr2": "6 Ag (2 at 3.38 and 4 at 3.45 Å), 6 In (2 at 3.55 and 4 at 3.64 Å) and 4 Sr (2 at 4.09 and 2 at 4.14 Å)", "Ag": "3 In (2 at 2.87 and 1 at 2.89 Å), 1 Ag at 3.16 Å and 6 Sr at 3.38 to 3.60 Å", "In": "3 Ag (2 at 2.87 and 1 at 2.89 Å), 1 In at 3.01 Å and 6 Sr at 3.41 to 3.64 Å"}, "lowest_mixture_of_other_formulas": [{"formula": "SrAg2", "space_group": "Imma", "share_of_atoms": 0.5, "formation_energy_eV_per_atom": -0.287, "structure_is_from": "the Materials Project"}, {"formula": "SrIn2", "space_group": "P6_3/mmc", "share_of_atoms": 0.5, "formation_energy_eV_per_atom": -0.621, "structure_is_from": "the Materials Project"}], "energy_above_that_mixture_meV_per_atom": -5}, "structure": {"cell": {"a": 4.972, "b": 7.994, "c": 8.321}, "sites": [["Sr", "2a", 0, 0, 0], ["Sr", "2b", 0, 0.5, 0.1022], ["Ag", "4d", 0, 0.1973, 0.3863], ["In", "4d", 0, 0.3119, 0.7153]], "relaxed_in": "r²SCAN", "before_relaxation": {"source": "a calculated one from the Open Quantum Materials Database", "space_group": "Imm2", "cell": {"a": 4.989, "b": 7.989, "c": 8.395}, "sites": [["Sr", "2a", 0, 0, 0], ["Sr", "2b", 0, 0.5, 0.101], ["Ag", "4d", 0, 0.1988, 0.3851], ["In", "4d", 0, 0.3103, 0.7145]]}}, "notes_on_the_results": {"notes": ["Learned potentials relaxed some other structures of this formula and put them higher, and DFT didn't calculate them, so one may still be lower. The nearest is in space group Pnma, and is estimated to lie about 5 meV per atom higher.", "The relaxed crystal is itself among the listed phases, one from OQMD.", "No lower state came from starting with parallel or opposed spins."]}, "run_times": {"relaxation_and_ground_state": ["The learned potential PET-MAD, first guess at the structure, which DFT may not use (6 atoms): 15 s on 4 vCPUs (AMD EPYC).", "r²SCAN single point, 10 runs: from 8 s (6 atoms, 180 k-points, light settings) to 37 s (12 atoms, 90 k-points, spin-polarised, light settings) on 4 vCPUs (AMD EPYC), summing to 3.4 min.", "r²SCAN single point, 2 runs (12 atoms, 128 k-points, spin-polarised, light settings): 18 to 19 s each on 16 vCPUs (AMD EPYC).", "r²SCAN relaxation (6 atoms, 256 k-points, 6 steps): 36 s on 4 vCPUs (AMD EPYC).", "r²SCAN single point with band energies (6 atoms, 288 k-points, bands at 224 k-points): 17 s on 16 vCPUs (AMD EPYC).", "Together these used 31 vCPU-minutes."]}}